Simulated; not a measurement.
{"formula": "Cs2CuMnCl6", "space_group": "P4/nmm", "property": "relaxed structure and formation energy", "method": {"name": "r²SCAN+U+rVV10 (U = 1.7 eV on Mn)", "program": "dft", "known_error": "On oxides and halides with a U in our tests, it missed measured formation enthalpies by 0.03 eV per atom and volumes by 2% on average. Its competing phases and elements may have used any of our builds. Put on one zero, their energies agreed within 0.13 meV per atom in nine of ten, but about one magnetic run in fifty ended in another state."}, "notes": ["A learned potential took the relaxation's first steps, and DFT finished it. No distortion of lower symmetry was looked for, except any that an order of spins or orbitals brings, so the crystal may be unstable against one.", "The hull is built from a list of measured and predicted phases of these elements, in the same method. Most of those were relaxed by a learned potential and then loosely by DFT, which in a few left the potential's cell as it was.", "The energies of the metals with a U, and of O₂, F₂ and Cl₂, each have a shift that is fitted to measured formation enthalpies.", "A label such as Cs1 counts that element's sites, in the structure's order.", "The formation energy is relative to bcc Cs, fcc Cu, Mn's fitted energy and Cl₂'s fitted energy.", "Our list of phases has no other structure of this formula, so none was compared.", "r²SCAN binds monovalent Cu in halides too weakly against divalent Cu and the metal, by 0.3 to 0.5 eV for each Cu atom in our tests against measurement. So it makes the real CuCl, CuBr and CuI unstable, and halides with less Cu too stable.", "r²SCAN+U+rVV10 can choose the wrong magnetic order, or give one to a crystal that really has none."], "caution": "Some of these results are doubtful; see the notes after them.", "structure": {"origin_choice": 2, "cell": {"a": 6.958, "c": 10.555}, "sites": [["Cs", "2a", 0.75, 0.25, 0], ["Cs", "2b", 0.75, 0.25, 0.5], ["Cu", "2c", 0.25, 0.25, 0.2492], ["Mn", "2c", 0.25, 0.25, 0.7501], ["Cl", "2c", 0.25, 0.25, 0.5244], ["Cl", "2c", 0.25, 0.25, 0.976], ["Cl", "8j", 0.014, 0.014, 0.2498]], "relaxed_in": "r²SCAN+U+rVV10 (U = 1.7 eV on Mn)", "before_relaxation": {"source": "a calculated one from the Alexandria database", "space_group": "I4/mmm", "cell": {"a": 7.556, "c": 10.115}, "sites": [["Cs", "4d", 0, 0.5, 0.25], ["Cu", "2a", 0, 0, 0], ["Mn", "2b", 0, 0, 0.5], ["Cl", "4e", 0, 0, 0.2138], ["Cl", "8h", 0.2846, 0.2846, 0]]}}, "values": {"formation_energy_eV_per_atom": -1.689, "energy_above_hull_meV_per_atom": 7, "band_gap_eV": 0.4, "density_g_per_cm3": 3.88, "volume_Å3_per_atom": 25.55, "magnetic_order": "ferrimagnetic", "kind_of_order_is_decided_in_this_method": true, "net_moment_μB_per_formula_unit": 4.0, "dimensions_of_bonding": 3, "is_polar": false, "nearest_neighbours_Å": {"Cu–Cl": 2.32, "Mn–Cl": 2.38, "Cs–Cl": 3.49}, "neighbours": {"Cs1 and Cs2": "12 Cl at 3.49 to 3.61 Å [CsCl₁₂ cuboctahedron]", "Cu": "6 Cl (4 at 2.32, 1 at 2.88 and 1 at 2.90 Å) [CuCl₆ octahedron, uneven bonds]", "Mn": "6 Cl (2 at 2.38 and 4 at 2.60 Å) [MnCl₆ octahedron]", "Cl1 and Cl2": "1 Mn at 2.38 Å, 1 Cu at 2.88 to 2.90 Å (Mn–Cl–Cu 180°) and 4 Cs at 3.49 Å", "Cl3": "1 Cu at 2.32 Å, 1 Mn at 2.60 Å (Cu–Cl–Mn 180°) and 4 Cs at 3.61 Å"}, "lowest_mixture_of_other_formulas": [{"formula": "CsCuCl3", "space_group": "P6_122", "share_of_atoms": 0.5, "formation_energy_eV_per_atom": -1.411, "structure_is_from": "the Materials Project"}, {"formula": "CsMnCl3", "space_group": "R-3m", "share_of_atoms": 0.5, "formation_energy_eV_per_atom": -1.982, "structure_is_from": "the Materials Project"}], "energy_above_that_mixture_meV_per_atom": 7}, "notes_on_the_results": {"notes": ["The crystal's structure is within 0.1 Å of space group I4/mmm.", "The crystal's relaxation began in space group I4/mmm with 10 atoms in the primitive cell, and didn't keep that symmetry.", "Through its 6 Cl, Cu shares corners with 6 Mn. Through its 6 Cl, Mn shares corners with 6 Cu. That count leaves out Cs.", "The gap depends on the magnetic order: on the k-points of the final runs in r²SCAN+U+rVV10, an order with opposed spins at +5.7 meV per Mn has a gap about 0.4 eV wider than the given order's.", "Occupations of the d shells' natural orbitals, out of 1 for each spin, with U = 1.7 eV on Mn: Mn, majority 1.00 × 3, 0.97, 0.95 and minority 0.13, 0.08, 0.04 × 2, 0.03.", "The electrons with a U may settle in several states, and this is the lowest that a search found in this cell.", "Whether the band gap is direct is left open, since the calculated cell is nearly 2 copies of a smaller one, whose bands it folds together.", "The crystal has moments on Cu, which has no U, and in our tests on such compounds the gap in r²SCAN+U+rVV10 was typically a third of HSE06's."]}, "run_times": {"relaxation_and_ground_state": ["The learned potential PET-OMat, first guess at the structure, which DFT may not use (10 atoms): 10 s on 4 vCPUs (AMD EPYC).", "r²SCAN+U+rVV10 single point, 12 runs (spin-polarised): from 10 s (10 atoms, 45 k-points) to 27 s (10 atoms, 144 k-points) on 4 vCPUs, summing to 3.2 min.", "r²SCAN+U+rVV10 single point, 18 runs (spin-polarised): from 7 s (20 atoms, 32 k-points, light settings) to 31 s (40 atoms, 16 k-points, light settings) on 16 vCPUs, summing to 4.1 min.", "r²SCAN+U+rVV10 search for the lowest filling of the orbitals, 2 runs (10 atoms, spin-polarised, light settings): 16 s (16 k-points) and 21 s (2×2×2 k-mesh) on 4 vCPUs.", "r²SCAN+U+rVV10 search for the lowest filling of the orbitals (40 atoms, 9 k-points, spin-polarised, light settings): 36 s on 16 vCPUs (AMD EPYC).", "r²SCAN+U+rVV10 relaxation, 10 runs (spin-polarised): from 12 s (10 atoms, 75 k-points, 9 steps) to 2.6 min (40 atoms, 48 k-points, 9 steps) on 16 vCPUs, summing to 7.8 min.", "r²SCAN+U+rVV10 single point, 4 runs (spin-polarised, light settings): from 21 s (10 atoms, 75 k-points) to 71 s (20 atoms, 32 k-points) on 4 vCPUs, summing to 2.9 min.", "r²SCAN+U+rVV10 single point, 4 runs (spin-polarised, light settings): from 33 s (40 atoms, 16 k-points) to 64 s (20 atoms, 32 k-points) on 16 vCPUs, summing to 2.8 min.", "r²SCAN+U+rVV10 single point with band energies, 3 runs (20 atoms, 72 k-points, spin-polarised): from 20 s (bands at 20 k-points) to 56 s (bands at 10 k-points) on 16 vCPUs, summing to 2.1 min.", "Together these used 5.1 vCPU-hours."]}}